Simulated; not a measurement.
{"fragment": "Ru(EtCp)", "formula": "RuC7H9", "abbreviations": {"EtCp": "ethylcyclopentadienyl, C7H9"}, "face": "RuAl(110)", "about": "Part of a network of reactions for the thermal atomic layer deposition of RuAl on itself. The slab was cut from the crystal at rev-vdW-DF2's lattice (a = 2.993 Å), and is 6.3 Å thick, with its lowest 50% of atoms held and Al and Ru outermost. In rev-vdW-DF2 its surface energy is 42% above that of the lowest face that was tried, (100), at chemical potentials midway between those of the film's equilibria with its two neighbouring solids. In rev-vdW-DF2's tests of this slab with Cl, CO and an adatom, a finer k-mesh than the energies' moved an energy of adsorption by up to 0.007 eV (0.4%), a wider cell (where the site was the same) by 0.01 eV (0.6%), and more held layers by 0.05 eV (2.7%), where the percentages are of those energies' mean size. The clean slab has no moment in rev-vdW-DF2, but r²SCAN+rVV10 has a magnetic state that is 1 meV an atom lower, which isn't used.", "method": "Plane-wave PAW DFT. rev-vdW-DF2 made the structures and vibrations, from starts that learned potentials proposed, and r²SCAN+rVV10, optB88-vdW and RPBE are single points on those structures. optB88-vdW is close kin to rev-vdW-DF2, so their agreement shows little, and RPBE has no dispersion, so it binds large fragments too weakly. A star marks what is adsorbed. Each fragment is alone in its cell on a clean face, where a film that grows is crowded and rough. Energies are electronic, with no zero-point energy unless they say so. The slab is Al32Ru32, with its lowest 32 atoms held, in a cell of 1.01 nm² by 25 Å, with a dipole correction. Its k-mesh is 2×2 shifted for structures and 3×3 for energies, which are extrapolated from a Gaussian smearing of 0.2 eV. Each energy had a search for lower electronic states. rev-vdW-DF2's also tested for a magnet, and the other methods have spin only where it found one. Free molecules and solids were relaxed in rev-vdW-DF2 too, in cells and meshes of their own, and each method has one cutoff for them and the slab. Atoms count as bonded within 1.22 times the sum of their covalent radii plus 0.1 Å, and hollows of different stacking aren't told apart. Wavenumbers are with the slab held still, so by the reduced mass the stretch of a bond to one of its atoms is too low, by up to about half where that atom is much the lighter.", "search": "The learned potential PET-MAD relaxed 112 starts, which were made by docking it at random sites. It then tried 96 changes to the lowest. Another learned potential relaxed 144 more starts. DFT relaxed 5 of the proposed structures.", "known_errors": ["Against 9 binding energies of H, O and small molecules on Ru, Rh and Ir, derived from measurements, the mean absolute error was 0.33 eV (29% of the mean size) in rev-vdW-DF2, 0.49 (43%) in r²SCAN+rVV10, 0.33 (29%) in optB88-vdW and 0.29 (25%) in RPBE. In rev-vdW-DF2, all of them were too strong. RPBE's error is mostly that of NH₃ and two alkanes, which it binds too weakly or not at all. In rev-vdW-DF2, 7 differences between them of over 0.2 eV (0.61 on average) were 25% off, and 100% had the right sign. So rev-vdW-DF2 missed our pass mark (0.2 eV and 25%, with differences under 50% off and 85% right in sign). Trends between faces are barely tested. No measured case had a halogen, a precursor or a large ligand, or was on Mo or a compound.", "In all 26 whole reactions that were checked against tabulated enthalpies (of metal halides, carbonyls and RuO₄), all four methods put the way from the gaseous precursor to the film too far uphill, by a mean 1.6 to 1.9 eV a molecule (47% to 57% of the mean size). Their spread doesn't show this error, and how it's shared among the steps is unknown.", "A random 75 early fragments were searched again, about three times as hard and from another seed. In rev-vdW-DF2 that found a state over 0.1 eV lower (3% of a mean formation energy) in 6 of them, by at most 0.8 eV. The larger ones among them had had about 50 to 65 starts on PET-MAD, where later ones have 112."], "formation_energy_eV": {"reaction": "Ru(solid) + 7 CH4(g) → Ru(EtCp)* + 9.5 H2(g)", "rev-vdW-DF2": 5.79, "r²SCAN+rVV10": 6.47, "optB88-vdW": 5.73, "RPBE": 7.66, "range": "1.93 eV, 30% of their mean size (0.74 eV without RPBE)", "signs": "agree"}, "in_rev-vdW-DF2": {"bonded": "Ru to 2 Al and 2 Ru", "bonds_to_the_slab_Å": {"Ru1–Ru(s)": [2.39, 2.4], "Ru1–Al(s)": [2.67, 2.75]}, "own_bonds_Å": {"C2–C6": 1.52, "Ru1–C9": 2.27, "C6–C9": 1.5, "Ru1–C10": 2.28, "C9–C10": 1.44, "Ru1–C12": 2.25, "C10–C12": 1.42, "Ru1–C14": 2.25, "C12–C14": 1.44, "Ru1–C16": 2.27, "C9–C16": 1.44, "C14–C16": 1.42}, "bader_charge_e": -0.37, "bader_charges_e": {"Ru1": -0.21, "C2": 0.02, "C6": 0.06, "C9": -0.09, "C10": -0.1, "C12": -0.1, "C14": -0.1, "C16": -0.1}, "work_function_eV": {"clean": 4.91, "with_it": 4.01}, "d_band_centre_of_the_bonded_atoms_when_clean_eV": -0.83, "largest_move_of_a_slab_atom_Å": 0.11, "wavenumbers_cm-1": "43 49 58 99 102 126 155 186 226 262 301 323 354 417 560 566 614 743 780 791 813 839 871 882 967 1018 1027 1039 1041 1049 1190 1220 1237 1296 1324 1340 1355 1393 1395 1411 1429 1449 2717 2894 2917 2971 3024 3132 3138 3147 3154", "poses_and_their_eV_above_it_on_the_structures_mesh": [["Ru to 2 Al and 2 Ru", 0.0], ["Ru to 2 Al and 2 Ru", 0.02]], "structure_Å": "Ru1 0.00 0.00 1.72; C2 2.32 -2.98 3.27; H3 3.29 -3.47 3.40; H4 2.00 -3.13 2.21; H5 1.57 -3.51 3.89; C6 2.41 -1.50 3.61; H7 3.16 -1.01 2.96; H8 2.80 -1.40 4.64; C9 1.13 -0.72 3.56; C10 -0.22 -1.24 3.62; H11 -0.50 -2.29 3.59; C12 -1.12 -0.14 3.67; H13 -2.20 -0.20 3.70; C14 -0.34 1.08 3.67; H15 -0.74 2.09 3.70; C16 1.03 0.71 3.62; H17 1.88 1.40 3.59; Al(s) -1.82 1.29 0.10; Al(s) 1.71 -1.18 0.05; Ru(s) 0.85 1.37 -0.06; Ru(s) -0.99 -1.25 -0.07"}, "run_times": ["a search for a fragment's poses with the learned potential PET-MAD (81 atoms): 490 s on 16 vCPUs (AMD EPYC).", "relaxations with a learned potential, and not DFT (81 atoms): 21 s on one shared H100.", "rev-vdW-DF2 relaxation of a slab, 6 runs (64 to 81 atoms): 22 to 387 s each on 16 vCPUs (AMD EPYC, Intel Xeon).", "rev-vdW-DF2 single point on a slab, with a search for lower electronic states, 3 runs (64 to 81 atoms): 15 to 615 s each on 16 vCPUs (AMD EPYC, Intel Xeon).", "r²SCAN+rVV10 single point on a slab, with a search for lower electronic states, 2 runs (64 to 81 atoms): 150 to 202 s each on 16 vCPUs (Intel Xeon).", "optB88-vdW single point on a slab, with a search for lower electronic states, 2 runs (64 to 81 atoms): 29 to 46 s each on 16 vCPUs (AMD EPYC, Intel Xeon).", "RPBE single point on a slab, with a search for lower electronic states, 2 runs (64 to 81 atoms): 24 to 26 s each on 16 vCPUs (AMD EPYC).", "rev-vdW-DF2 force constants of an adsorbate by finite differences in the DFT code, 3 runs (81 atoms): 450 to 1,088 s each on 16 vCPUs (AMD EPYC, Intel Xeon)."]}